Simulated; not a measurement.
{"formula": "Ba2GaSbS5", "space_group": "Cmc2_1", "property": "orbital make-up of the electronic states", "method": {"name": "r²SCAN+rVV10, with Löwdin's projections of the states", "program": "our DFT code", "known_error": "In our tests on 61 crystals, our DFT code and VASP agreed within 0.05 eV on a centre and 1 point on a share nine times in ten, but another choice of orbitals often changes a share by 10 to 60% of itself, and typically moves a centre by 0.1 eV, or by 0.3 for an early metal's d and 0.7 for a metal's p."}, "notes": ["Our DFT code projects the states on free atoms' orbitals, made orthogonal by Löwdin's method, and our own script averages over energy, so counts and shares are approximate.", "A shell's centre is the mean energy of the middle 80% of its filled states, over all its element's atoms, and its marks are the means around their 10% and 90% points. Its count includes its share of the bonds, so a formally empty shell has one too.", "Energies are from the valence-band top, and states are counted down to −17 eV. A shell may have gaps between its marks, so its centre is a mean and needn't be a level. Weight in a distant band can pull a mark far out, and the centre too.", "The shares of the highest filled and the lowest empty state are means over any states that are degenerate with them. Those within 0.3 eV can differ, since a flatter band nearby can outweigh that state.", "The rest of the states lies in shells that aren't named, such as most elements' outer s, or in no orbital, as between the atoms. Most metals' empty p shells aren't projected on, so their neighbours' counts and shares take in part of that weight.", "The empty d shell of Ba is projected on for the shares, and not for the counts.", "The d shell of Ba is wide enough to take in part of the neighbours' states, so its weight in the filled states can be too high.", "These states are calculated without spin–orbit coupling, which would split Ba 5p and Sb 5p.", "The remaining notes are on the crystal's structure and ground state.", "The gap in r²SCAN+rVV10 is typically 20 to 30% too narrow, by our tests."], "caution": "The crystal's structure or ground state is in some doubt; see the notes after the results.", "values": {"filled_shells": {"Ba 5p": {"electrons_per_atom": 6.0, "centre_eV": -12.28, "lower_mark_eV": -13.3, "upper_mark_eV": -11.3}, "Ga 4s": {"electrons_per_atom": 1.0, "centre_eV": -7.61, "lower_mark_eV": -13.5, "upper_mark_eV": -5.1}, "Ga 4p": {"electrons_per_atom": 1.7, "centre_eV": null, "lower_mark_eV": null, "upper_mark_eV": -2.4}, "Sb 5s": {"electrons_per_atom": 1.9, "centre_eV": -7.78, "lower_mark_eV": -13.1, "upper_mark_eV": -0.4}, "Sb 5p": {"electrons_per_atom": 2.3, "centre_eV": null, "lower_mark_eV": null, "upper_mark_eV": -2.2}, "S 3p": {"electrons_per_atom": 5.0, "centre_eV": -2.24, "lower_mark_eV": -4.8, "upper_mark_eV": -0.9}}, "shares_within_0.3_eV_of_the_valence_band_top_percent": {"S 3p": 70, "Sb 5s": 17, "Sb 5p": 4, "Ba 5d": 4, "Ga 4p": 1, "Ga 4s": 1, "the rest": 3}, "shares_within_0.3_eV_of_the_conduction_band_bottom_percent": {"Ga 4s": 24, "Ga 4p": 19, "S 3p": 17, "Sb 5p": 15, "Ba 5d": 7, "the rest": 18}, "shares_of_the_highest_filled_state_percent": {"S 3p": 69, "Sb 5s": 18, "Sb 5p": 6, "Ba 5d": 3, "Ga 4p": 1, "the rest": 2}, "shares_of_the_lowest_empty_state_percent": {"Ga 4s": 32, "Ga 4p": 21, "S 3p": 14, "Ba 5d": 7, "Sb 5p": 7, "the rest": 20}}, "structure": {"cell": {"a": 4.038, "b": 17.849, "c": 13.013}, "sites": [["Ba", "4a", 0, 0.1152, 0], ["Ba", "4a", 0, 0.132, 0.3577], ["Ga", "4a", 0, 0.4506, 0.2678], ["Sb", "4a", 0, 0.2016, 0.6527], ["S", "4a", 0, 0.0187, 0.6805], ["S", "4a", 0, 0.2909, 0.0156], ["S", "4a", 0, 0.3239, 0.3072], ["S", "4a", 0, 0.3381, 0.6768], ["S", "4a", 0, 0.4925, 0.9215]], "relaxed_in": "r²SCAN+rVV10", "starting_structure": "a calculated one from the Alexandria database"}, "ground_state": {"method": "r²SCAN+rVV10", "program": "our DFT code", "energy_above_hull_meV_per_atom": 49, "magnetic_order": "none"}, "notes_on_the_results": {"notes": ["Part of Ga 4p lies far down, among the s bands, which pull its lower mark down to −13.0 eV, and can pull its centre too, which comes out at −6.44 eV, so neither is given as a value.", "Part of Sb 5p lies far down, among the s bands, which pull its lower mark down to −12.3 eV, and can pull its centre too, which comes out at −4.52 eV, so neither is given as a value.", "The highest energy at which Ba 5p holds most of the states is −11.95 eV, with no empty range between that and the next filled states.", "The remaining notes are on the crystal's structure and ground state.", "The crystal lies 49 meV per atom above another structure of this formula, one from the Materials Project in space group Pnma."]}, "run_times": {"this_property": ["Our DFT code, r²SCAN+rVV10 single point with density of states, 2 runs (18 atoms, 147 k-points, 980-point k-mesh for the density of states): 2.0 to 2.2 min each on 16 vCPUs (AMD EPYC).", "Of these, the runs added for the analysis of the shells (methods run: r²SCAN+rVV10) used 36 vCPU-minutes.", "Of these, the runs added for the analysis of the band edges (methods run: r²SCAN+rVV10) used 32 vCPU-minutes.", "A calculation may also rest on runs that weren't added for it."]}}